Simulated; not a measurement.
{"formula": "CeSm2YN4", "space_group": "P2/m", "property": "relaxed structure and formation energy", "method": {"name": "r²SCAN", "program": "our DFT code", "known_error": "On compounds of trivalent lanthanides with 4f in the core in our tests, it missed measured volumes by 1.5% and five formation enthalpies by 0.1 eV per atom on average. Its competing phases and elements may have used any of our builds. Put on one zero, their energies agreed within 0.13 meV per atom in nine of ten, but about one magnetic run in fifty ended in another state."}, "notes": ["A learned potential took the relaxation's first steps, and DFT finished it. No distortion of lower symmetry was looked for, except any that an order of spins or orbitals brings, so the crystal may be unstable against one.", "The hull is built from a list of measured and predicted phases of these elements, in the same method. Most of those were relaxed by a learned potential and then loosely by DFT, which in a few left the potential's cell as it was.", "The states at the Fermi level are averaged over about 0.1 eV.", "A label such as Sm1 counts that element's sites, in the structure's order.", "Our list of phases has no other structure of this formula, so none was compared.", "Sm is calculated as trivalent, with its 4f electrons held in the core, so their moment and levels are left out. Its PAW file is pslibrary's, regenerated with an added f projector that was set by agreement with VASP.", "Holding 4f in the core leaves false steps in formation energy from one lanthanide to the next. The energy above the hull mostly cancels these steps. r²SCAN leaves the 4f electron of trivalent Ce at the Fermi level, which can make an insulator a metal. A partly filled 4f shell has several states in r²SCAN, and a calculation can end in one that is up to 0.1 eV per atom above the lowest. A frozen 4f shell overstates the lanthanides' contraction.", "The moment on Ce is the spin alone, without the orbital moment, which opposes the spin and is usually larger."], "caution": "Some of these results are doubtful; see the notes after them.", "structure": {"cell": {"a": 6.131, "b": 3.547, "c": 6.136, "beta": 109.31}, "sites": [["Ce", "1a", 0, 0, 0], ["Sm", "1f", 0, 0.5, 0.5], ["Sm", "1g", 0.5, 0, 0.5], ["Y", "1e", 0.5, 0.5, 0], ["N", "2m", 0.2517, 0, 0.758], ["N", "2n", 0.2488, 0.5, 0.2434]], "relaxed_in": "r²SCAN", "before_relaxation": {"source": "a calculated one from the Alexandria database", "space_group": "P2/m", "cell": {"a": 6.136, "b": 3.556, "c": 6.147, "beta": 109.3}, "sites": [["Ce", "1a", 0, 0, 0], ["Sm", "1f", 0, 0.5, 0.5], ["Sm", "1g", 0.5, 0, 0.5], ["Y", "1e", 0.5, 0.5, 0], ["N", "2m", 0.2498, 0, 0.7596], ["N", "2n", 0.2457, 0.5, 0.2404]]}}, "values": {"formation_energy_eV_per_atom": -1.787, "energy_above_hull_meV_per_atom": 10, "band_gap_eV": 0.0, "states_at_fermi_level_per_eV_per_atom": 0.5, "unenhanced_sommerfeld_coefficient_mJ_per_K2_per_mol_of_atoms": 1.17, "density_g_per_cm3": 7.72, "volume_Å3_per_atom": 15.74, "magnetic_order_without_the_4f_moments_of_Sm": "ferromagnetic", "kind_of_order_is_decided_in_this_method": false, "net_moment_without_the_4f_moments_of_Sm_μB_per_formula_unit": 0.47, "dimensions_of_bonding": 3, "is_polar": false, "nearest_neighbours_Å": {"Ce–N": 2.47, "Y–N": 2.47, "Sm–N": 2.53}, "neighbours": {"Ce": "6 N (2 at 2.47 and 4 at 2.49 Å), 4 Y at 3.54 Å, 6 Sm (4 at 3.54 and 2 at 3.55 Å) and 2 Ce at 3.55 Å [CeN₆ octahedron]", "Sm1": "6 N at 2.53 Å, 6 Sm (4 at 3.54 and 2 at 3.55 Å), 4 Ce at 3.54 Å and 2 Y at 3.55 Å [SmN₆ octahedron]", "Sm2": "6 N at 2.53 Å, 6 Sm (4 at 3.54 and 2 at 3.55 Å), 4 Y at 3.54 Å and 2 Ce at 3.55 Å [SmN₆ octahedron]", "Y": "6 N (2 at 2.47 and 4 at 2.48 Å), 4 Ce at 3.54 Å, 6 Sm (4 at 3.54 and 2 at 3.55 Å) and 2 Y at 3.55 Å [YN₆ octahedron]", "N1": "1 Ce at 2.47 Å, 2 Y at 2.48 Å and 3 Sm at 2.53 Å", "N2": "1 Y at 2.47 Å, 2 Ce at 2.49 Å and 3 Sm at 2.53 Å"}, "lowest_mixture_of_other_formulas": [{"formula": "CeSmN2", "space_group": "R-3m", "share_of_atoms": 0.375, "formation_energy_eV_per_atom": -1.733, "structure_is_by_analogy": true}, {"formula": "CeSm5N6", "space_group": "C2/m", "share_of_atoms": 0.375, "formation_energy_eV_per_atom": -1.754, "structure_is_from": "Alexandria"}, {"formula": "YN", "space_group": "Fm-3m", "share_of_atoms": 0.25, "formation_energy_eV_per_atom": -1.959, "structure_is_from": "the Materials Project"}], "energy_above_that_mixture_meV_per_atom": 10}, "notes_on_the_results": {"notes": ["Through its 6 N, Ce shares edges with 2 Ce, 6 Sm and 4 Y, and corners with 6 Sm. Through its 6 N, Sm1 shares edges with 4 Ce, 6 Sm and 2 Y, and corners with 6 Y. Through its 6 N, Sm2 shares edges with 2 Ce, 6 Sm and 4 Y, and corners with 6 Ce. Through its 6 N, Y shares edges with 4 Ce, 6 Sm and 2 Y, and corners with 6 Sm.", "The formation energy is relative to fcc Ce, rhombohedral Sm, hcp Y (ferromagnetic in r²SCAN, unlike the real metal; the moments lower that metal by about 40 meV per Y atom) and N₂ molecules.", "The magnetic order is undecided, since the lowest states are too close to rank with confidence. DFT often gives a metal weak moments, outside its 4f shells, that the real one lacks, so this one's may not be real. In the real crystal, ordered 4f spins can induce such weak moments, and set their order."]}, "run_times": {"relaxation_and_ground_state": ["The learned potential PET-OMat, first guess at the structure, which DFT may not use (8 atoms): 8 s on 4 vCPUs (AMD EPYC).", "Our DFT code, r²SCAN single point, 11 runs (8 atoms): from 12 s (250 k-points, light settings) to 25 s (240 k-points, spin-polarised, light settings) on 4 vCPUs (Intel Xeon), summing to 3.5 min.", "Our DFT code, r²SCAN single point, 13 runs: from 7 s (16 atoms, 120 k-points, spin-polarised, light settings) to 2.2 min (32 atoms, 72 k-points, spin-polarised, light settings) on 16 vCPUs, summing to 6.5 min.", "Our DFT code, r²SCAN relaxation, 3 runs (8 atoms, spin-polarised): from 17 s to 20 s (both of those: 324 k-points, 6 steps) on 16 vCPUs (Intel Xeon), summing to 54 s.", "Our DFT code, r²SCAN single point with band energies (8 atoms, 672 k-points, bands at 516 k-points, spin-polarised): 47 s on 16 vCPUs (Intel Xeon).", "Together these used 2.4 vCPU-hours."]}}